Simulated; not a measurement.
{"material": "amorphous Y₀.₆Er₀.₄O₁.₅ on SiGe", "family": "amorphous insulators on silicon, germanium and other cubic channels", "design": {"channel": "SiGe", "host": "Y", "guest": "Er", "share": 0.4, "nitrogen": 0}, "what": "band alignment of amorphous Y₀.₆Er₀.₄O₁.₅ and SiGe(001), as the mean of 10 stacks", "method": "A stack is periodic, with two abrupt interfaces on SiGe(001), and has no native oxide, interlayer, hydrogen or fixed charge. The insulator has just enough extra anions to take the electrons of the faces' cut bonds. The channel is an unstrained, ordered cell of eight atoms, and not a random alloy. The insulator was melted and quenched between the faces by the learned potential PET-MAD, with every mass set to 25 u, under restraints that keep the channel whole, its back bonds free of anions, the anions apart and the film unpolarised. Then r²SCAN relaxed it for up to about eight steps at one k-point, with the channel's inner planes held, and lined up the two sides by the potentials at their atoms. The insulator's edges are medians over 6 cells of the glass alone, which PET-MAD quenched and r²SCAN relaxed. They are from PBE0 with 1/ε∞ of exact exchange, in one snapshot of PET-MAD's zero-point and 300 K vibrations. The channel's edges are HSE06's at r²SCAN's lattice, with the valence edge raised as spin–orbit coupling raises r²SCAN's. The code is our DFT code, but for the channel's lattice and spin–orbit shift and the glass's ε∞, which are VASP's. The optical permittivity is from r²SCAN in VASP.", "check_against_measurements": {"summary": "This method failed its check, against internal photoemission from one group on 12 channels and photoemission from seven groups on silicon. Between channels, a change in the insulator's conduction edge over the channel's valence edge was 0.68 eV off (root mean square), where 0.5 was allowed and predicting no change gives 0.70. A change of insulator was 0.69 eV off for electrons, against 0.64, and 0.87 for holes, against 0.92. Without silica, both were about twice as far off as predicting no change. Against internal photoemission, the conduction edges of insulators other than silica lay 0.5 eV too low on silicon, on average, and 0.5 eV too high on germanium. Barriers for holes were 0.7 eV too high on average, and Al₂O₃'s and HfO₂'s on silicon 0.9 to 2.3 eV too high. Nine of the alloy channels weren't compared, SiGe among them. The channel's gap, which the barrier for electrons subtracts, is unchecked, as are the density, the permittivity and the bonds.", "properties": {}}, "known_limit": "Where our DFT code holds a lanthanide's 4f shell in the core, it uses pslibrary's PAW files with an added f projector. That projector was set by agreement with VASP, so a repeat in VASP isn't wholly independent.", "caveats": ["The potential feels no long-range field, and it sets where the ions near the interface end up, and so the interface's dipole. Melting eight pairs again in r²SCAN moved their mean barriers by up to 0.7 eV, and the standard errors leave that out.", "A stack has a gap if r²SCAN gives it over 0.3 eV at its one k-point. The others are averaged in, and the mean is unsound if they are the majority.", "The learned potential treated Er as Y. DFT has Er with its 4f shell in the core, so the edges leave out any 4f levels.", "By our own rule, a cell is partly crystallised if its cations' strongest Bragg peak is over half a perfect crystal's. Glassy ones have 0.15 to 0.4 of it, and some lie between.", "The hybrid's gaps of these glasses can miss those of real films by about 2 eV either way. Silica's is 9.9 eV against a measured 8.9 (Afanas'ev and Stesmans, 2000)."], "percent_of_stacks_with_a_gap": 100.0, "channel_gap_ev": 0.881, "values": {"electron_barrier_ev": 1.859, "hole_barrier_ev": 2.867, "insulator_gap_ev": 5.606, "density_g_cm3": 6.437, "optical_permittivity": 3.768}, "standard_errors_of_sampling": {"electron_barrier_ev": 0.112, "hole_barrier_ev": 0.107, "insulator_gap_ev": 0.099, "density_g_cm3": 0.046, "optical_permittivity": 0.022}, "standard_deviation_between_stacks_ev": 0.292, "with_the_glass_edges_from": {"r2scan": {"electron_barrier_ev": 1.278, "hole_barrier_ev": 1.836}, "hse06": {"electron_barrier_ev": 1.567, "hole_barrier_ev": 2.539}, "dielectric_dependent_pbe0_at_rest": {"electron_barrier_ev": 1.948, "hole_barrier_ev": 3.028}}, "partly_crystallised_but_counted_with_the_rest": {"stacks": "0 of 10", "cells_of_the_glass": "3 of 6"}, "definitions": "The barrier for holes is the channel's valence edge less the insulator's, and that for electrons is the insulator's conduction edge less the channel's. By our own rule, the glass's valence edge passes over one filled level for every 20 anions, which in oxides usually puts it 0.2 to 0.7 eV under the highest, and with nitrogen can put it further. Its conduction edge passes over up to as many empty levels that are spread over fewer than ten atoms.", "run_times": ["r²SCAN and HSE06 on the channel's crystal in our DFT code (8 atoms): 40 s on 16 vCPUs (AMD EPYC).", "melt, quench and vibrations of the glass with PET-MAD, 6 runs (100 atoms): 2,174 to 2,250 s each on 4 vCPUs (AMD EPYC).", "r²SCAN relaxation of the glass in our DFT code, 6 runs (100 atoms): 109 to 441 s each on 16 vCPUs (AMD EPYC, Intel Xeon).", "levels of the glass in our DFT code, once with HSE06 and twice with dielectric-dependent PBE0, 6 runs (100 atoms): 219 to 550 s each on 16 vCPUs (AMD EPYC, Intel Xeon).", "melt and quench of the insulator on the channel with PET-MAD, 10 runs (219 atoms): 588 to 1,283 s each on 16 vCPUs (AMD EPYC, Intel Xeon).", "r²SCAN relaxation of the stack in our DFT code, 10 runs (219 atoms): 233 to 487 s each on 16 vCPUs (AMD EPYC, Intel Xeon)."]}